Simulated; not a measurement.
{"formula": "HfTi2Rh5", "space_group": "Pbam", "property": "orbital make-up of the electronic states", "method": {"name": "r²SCAN, with Löwdin's projections of the states", "program": "our DFT code", "known_error": "In our tests on 61 crystals, our DFT code and VASP agreed within 0.05 eV on a centre and 1 point on a share nine times in ten, but another choice of orbitals often changes a share by 10 to 60% of itself, and typically moves a centre by 0.1 eV, or by 0.3 for an early metal's d and 0.7 for a metal's p."}, "notes": ["Our DFT code projects the states on free atoms' orbitals, made orthogonal by Löwdin's method, and our own script averages over energy, so counts and shares are approximate.", "A shell's centre is the mean energy of the middle 80% of its filled states, over all its element's atoms, and its marks are the means around their 10% and 90% points. Its count includes its share of the bonds, so a formally empty shell has one too.", "Energies are from the Fermi level, and states are counted down to −12 eV, or −17 for Hf 5d and Ti 3d. A shell may have gaps between its marks, so its centre is a mean and needn't be a level. Weight in a distant band can pull a mark far out, and the centre too.", "Densities of states are of both spins, and are converged to about 5%, except beside narrow peaks and in dips. Those at the Fermi level are averaged over about 0.1 eV, so beside a steep edge they take in its tail.", "The rest of the states lies in shells that aren't named, such as most elements' outer s, or in no orbital, as between the atoms. Most metals' empty p shells aren't projected on, so their neighbours' counts and shares take in part of that weight.", "These states are calculated without spin–orbit coupling, which would split Hf 5d."], "values": {"filled_shells": {"Hf 5d": {"electrons_per_atom": 2.9, "centre_eV": -3.29, "lower_mark_eV": -5.0, "upper_mark_eV": -1.1}, "Ti 3d": {"electrons_per_atom": 2.7, "centre_eV": -2.6, "lower_mark_eV": -4.7, "upper_mark_eV": -0.6}, "Rh 4d": {"electrons_per_atom": 8.3, "centre_eV": -2.93, "lower_mark_eV": -4.7, "upper_mark_eV": -1.0}}, "states_at_the_fermi_level_per_eV_per_atom": 0.46, "mean_states_per_eV_per_atom_in_ranges_from_the_fermi_level": {"−1.5 to 0 eV": 0.83, "−0.3 to 0 eV": 0.6, "0 to 0.3 eV": 0.33, "0 to 1.5 eV": 1.01}, "shares_at_the_fermi_level_percent": {"Rh 4d": 52, "Ti 3d": 25, "Hf 5d": 6, "the rest": 17}, "states_at_the_fermi_level_per_eV_per_atom_of_its_element": {"Hf 5d": 0.21, "Ti 3d": 0.46, "Rh 4d": 0.38}}, "structure": {"cell": {"a": 5.46, "b": 10.633, "c": 4.144}, "sites": [["Hf", "2a", 0, 0, 0], ["Ti", "4h", 0.1582, 0.3535, 0.5], ["Rh", "2c", 0, 0.5, 0], ["Rh", "4g", 0.1007, 0.7588, 0], ["Rh", "4h", 0.1975, 0.1121, 0.5]], "relaxed_in": "r²SCAN", "starting_structure": "a calculated one from the Alexandria database"}, "ground_state": {"method": "r²SCAN", "program": "our DFT code", "energy_above_hull_meV_per_atom": 70, "magnetic_order": "none"}, "notes_on_the_results": {"notes": ["Within 1.5 eV of the Fermi level the density of states, per eV and atom and averaged over about 0.1 eV, is highest (1.94) at +1.10 eV. Within 1.5 eV of the Fermi level it is lowest (0.23) at +0.35 eV."]}, "run_times": {"this_property": ["Our DFT code, r²SCAN single point with density of states (16 atoms, 252 k-points, 1,344-point k-mesh for the density of states): 2.5 min on 16 vCPUs (Intel Xeon)."]}}